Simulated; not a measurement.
{"formula": "Ni2Ru", "space_group": "C2/m", "property": "magnetic ground state among collinear orders", "method": {"name": "r²SCAN", "program": "dft", "known_error": "On metals of V to Ni other than oxides and halides in our tests, it told rightly whether a magnet has a net moment or is an antiferromagnet in 82 of 96, made strong magnets' net moments 14% too large on average, and gave moments to 13 of 22 that have no magnetic order. Its competing phases and elements may have used any of our builds. Put on one zero, their energies agreed within 0.13 meV per atom in nine of ten, but about one magnetic run in fifty ended in another state."}, "notes": ["The moments are spins alone, and a site's is that within a sphere whose radius is about 0.4 of its atom's shortest bond.", "A label such as Ni1 counts that element's sites, in the structure's order.", "Moments that are too large can reverse the polarisation's sign, as they do in iron.", "In our tests r²SCAN made most magnetic metals' net moments too large, a few by over half. A weak moment can be several times too large, and even a large one may not be real."], "caution": "Some of these results are doubtful; see the notes after them.", "structure": {"cell": {"a": 8.08, "b": 3.583, "c": 5.081, "beta": 108.68}, "sites": [["Ni", "4i", 0.0011, 0, 0.2599], ["Ni", "4i", 0.3321, 0, 0.4244], ["Ru", "4i", 0.3344, 0, 0.9239]], "relaxed_in": "r²SCAN", "starting_structure": "a calculated one from the Alexandria database"}, "values": {"magnetic_order": "ferromagnetic", "kind_of_order_is_decided_in_this_method": true, "net_moment_μB_per_formula_unit": 1.28, "magnetisation_T": 0.43, "site_moments_μB": {"Ni1": 0.58, "Ni2": 0.61, "Ru": 0.19}, "spin_polarisation_at_fermi_level_percent": -31, "list_of_orders": [{"order": "parallel spins", "energy_meV_per_magnetic_atom": 0}, {"order": "spins opposed in all of the Ni2–Ni2 pairs at 2.49 Å, none at 2.57 Å, none of the Ni1–Ni1 pairs at 2.64 Å and none at 3.58 Å (0.2 to 0.5 μB on Ni)", "energy_meV_per_magnetic_atom": 13.8}, {"order": "spins opposed in none of the Ni2–Ni2 pairs at 2.49 Å, none at 2.57 Å, all of the Ni1–Ni1 pairs at 2.64 Å and none at 3.58 Å (0.4 μB on Ni and 0.1 μB on Ru)", "energy_meV_per_magnetic_atom": 15.1}]}, "ground_state": {"method": "r²SCAN", "program": "dft", "energy_above_hull_meV_per_atom": 107}, "notes_on_the_results": {"notes": ["By their coarse meshes of k-points, the list's energies can be several meV off.", "The polarisation is averaged over about 0.1 eV, and is negative since it favours the minority spin.", "This is the lowest state found from 26 collinear starts. The list's distances and energies, per Ni, are from rougher runs with fewer k-points, on the structure relaxed from parallel spins. With the two compared states relaxed and with the full k-points, the best other state lies 10.1 meV per Ni higher. The list leaves out further states, from +16.6 up."]}}